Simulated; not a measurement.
{"material": "A free film of hexagonal (P-3m1) La2O3 with (0001) faces, 4 layers of cations thick, in a 2×2 cell, at its crystal's own lattice, with 1 × (H2O taken up) on each face of the cell", "series": ["A free film of hexagonal (P-3m1) La2O3 with (0001) faces, 4 layers of cations thick, in a 2×2 cell, at its crystal's own lattice, with n × (H2O taken up) on each face of the cell. What changes is the number n.", "A free film of hexagonal (P-3m1) La2O3 with (0001) faces, 4 layers of cations thick, in a 2×2 cell, at its crystal's own lattice, with both faces ended alike. What changes is the ending."], "method": "Plane-wave PAW DFT in VASP 6.6.1, with static nuclei and a 600 eV cutoff, on a neutral periodic film of La16O26H4 with 14 Å of vacuum and a dipole correction. It was cut from the crystal's r²SCAN+rVV10 structure (indexed on a cell of 3.927, 3.927 and 6.079 Å at 90.0°, 90.0° and 120.0°), with a face of 7.855 × 7.855 Å at 60.0°. Energies are on a 1×2 k-mesh that is shifted off Γ. Levels are on a 2×2 one with Γ, which can miss a band's edge, and so are HSE06's energies, as differences from r²SCAN+rVV10's. One-shot HSE06 is HSE06's energy and levels on r²SCAN+rVV10's orbitals, without self-consistency. There is no vibrational energy, substrate or electrode. The learned potential PET-MAD, with an electrostatic term of ours, relaxed 521 arrangements of a face on 1 cut of the crystal, with the inside held, and then 48 whole films. With its steps, r²SCAN+rVV10 relaxed 5 structures, and this is the lowest that keeps the phase. The others ended +0.02, +0.02, +0.04 and -0.11 eV from it. No larger cell was searched, and no other phase unless the film fell into it. Its cations were cut only as they can be in the face's smallest cell. Every atom was free, with no symmetry. The other functionals' values are single points on that structure and on its crystal's. By our own marks, a film keeps its phase if at most a twentieth of its middle layers' bonds break, as few are new, and as vectors they lie within 0.35 Å of the crystal's on average. A bond that moves by over 1.2 Å counts as broken.", "known_errors": ["r²SCAN+rVV10's adsorption energies of water, with no vibrations, against 10 heats measured on oxides' powders: 39% off on average (our mark is 25%), and 10 are too large in size; the changes between them are 59% off (mark 50%), and 26 of 33 go the right way. This missed our marks.", "r²SCAN+rVV10's adsorption energies of water and ammonia, with no vibrations, against 6 from thermal desorption off single faces of TiO2 and MgO: 24% off on average (our mark is 25%), and 5 are too large in size; the changes between them are 40% off (mark 50%), and 6 of 6 go the right way. This met our marks.", "r²SCAN+rVV10's surface energies with water, against 7 measured on powders: 62% off on average (our mark is 25%), and 0 are too large in size; the changes between them are 92% off (mark 50%), and 13 of 17 go the right way. This missed our marks.", "The crystals' ionisation energies in HSE06, one-shot or self-consistent, against 9 from photoemission on oxides and GaN: 7% off on average (our mark is 10%), and 3 are too large in size; the changes between them are 71% off (mark 50%), and 24 of 27 go the right way. This missed our marks.", "A search with twice the effort, from another seed, found a lower form, by over 0.02 J/m², in 3 of 34 films with an ending or moved ions that keep their phase. The largest gain was 0.09 J/m², or 8% of their mean surface energy.", "The records give the forms so found, but a film with no such start may have missed as much.", "With hydrogen on the faces, the levels depend on which of several nearly tied arrangements is lowest. In 33 of our first 94 watered films with several forms, those within 0.1 eV of each other differed by over 0.5 eV in the vacuum's step, and by up to 1.9 eV, or 30% of an ionisation energy.", "In PBEsol, Quantum ESPRESSO's energies for each area differ from VASP's by 1.1% on average, in 82 of our bare films.", "On average over the 28 of our bare La2O3 films that had both, one-shot HSE06 differs from self-consistent HSE06 by 0.1% in the energy for each area, +0.13 eV (+2.4%) in the ionisation energy and +0.15 eV (+3.5%) in the gap."], "doubts": ["Some of these results are doubtful; see the notes after them."], "thickness_at_the_crystal's_density_nm": 1.22, "r²SCAN+rVV10_phase": "Of the 80 bonds that its middle has as cut, it has broken 0, and it has made 0 new. As vectors they lie 0.27 Å from the crystal's. The coordination there is 5.7. So it keeps its phase. It is only metastable, as another film that was found lies 0.11 eV a cell (7 meV per cation) lower in r²SCAN+rVV10, at the same lattice. Of the 80 bonds that that one's middle has as cut, it has broken 6, and it has made 2 new. As vectors they lie 0.43 Å from the crystal's. The coordination there is 5.7. So it has left its phase, as it was cut. Of the compound's crystals that we calculated, each turned and strained to fit, the nearest to its middle is hexagonal (P-3m1), with the atoms a root-mean-square 0.41 Å off. That is no close fit.", "energies": {"about": "The film's energy over that of its crystal and the gases, for the area of its two faces, so it's their mean. The cell takes up 2 H2O, as free molecules at 0 K.", "surface_energy_J_per_m2": {"r²SCAN+rVV10": 0.679, "r²SCAN": 0.528, "PBEsol": 0.535, "LDA": 0.609, "one-shot HSE06": 0.473, "HSE06": 0.475, "spread_as_percent_of_the_main_value": 30}, "the_compound's_usual_phase": "hexagonal (P-3m1)", "the_film's_energy_over_that_phase's_crystal_and_the_gases_meV_per_cation": {"r²SCAN+rVV10": 283.0, "r²SCAN": 220.1, "PBEsol": 223.2, "LDA": 253.8, "one-shot HSE06": 197.4, "HSE06": 198.0}, "coverage": "1.87 × (H2O taken up) per nm²", "energy_of_the_change_from_the_bare_film_eV": {"for": "each (H2O taken up)", "r²SCAN+rVV10": -0.982, "r²SCAN": -0.878, "PBEsol": -0.863, "LDA": -1.193, "one-shot HSE06": -0.83, "HSE06": -0.833, "methods_agree_on_the_sign": "yes"}}, "r²SCAN+rVV10_stress": {"about": "The film's stress beyond its crystal's, as the mean of its two faces. It's positive where a face would shrink, and x is along the cell's first axis.", "surface_stress_N_per_m": {"xx": 0.53, "yy": 0.65, "xy": 0.11}}, "levels_eV": {"the_top's_vacuum_over_the_bottom's": {"r²SCAN+rVV10": 0.0, "r²SCAN": 0.0, "PBEsol": 0.0, "LDA": 0.0, "HSE06": 0.0}, "about_the_edges": "Against the vacuum beside each face. The film's own edges are its last filled and first empty levels, wherever in the film they lie. The crystal's edges are those of the bulk, placed by the mean potential at the middle layers' cations, so they leave out surface states and confinement.", "the_film's_own_edges": {"r²SCAN+rVV10": {"top": {"ionisation_energy": 5.05, "electron_affinity": 1.19}, "bottom": {"ionisation_energy": 5.05, "electron_affinity": 1.19}, "gap": 3.86}, "one-shot HSE06": {"top": {"ionisation_energy": 5.76, "electron_affinity": 1.04}, "bottom": {"ionisation_energy": 5.76, "electron_affinity": 1.03}, "gap": 4.72}, "HSE06": {"top": {"ionisation_energy": 5.67, "electron_affinity": 1.08}, "bottom": {"ionisation_energy": 5.66, "electron_affinity": 1.07}, "gap": 4.59}}, "the_crystal's_edges": {"r²SCAN+rVV10": {"top": {"ionisation_energy": 5.07, "electron_affinity": 0.82}, "bottom": {"ionisation_energy": 5.07, "electron_affinity": 0.82}, "gap": 4.25}, "one-shot HSE06": {"top": {"ionisation_energy": 5.79, "electron_affinity": 0.29}, "bottom": {"ionisation_energy": 5.79, "electron_affinity": 0.29}, "gap": 5.5}, "HSE06": {"top": {"ionisation_energy": 5.69, "electron_affinity": 0.29}, "bottom": {"ionisation_energy": 5.69, "electron_affinity": 0.29}, "gap": 5.4}}, "change_in_the_crystal's_ionisation_energy_from_the_bare_film_as_the_faces'_mean": {"r²SCAN+rVV10": -0.6, "one-shot HSE06": -0.61, "HSE06": -0.6, "methods_agree_on_the_sign": "yes"}}, "r²SCAN+rVV10_structure": {"about": "Coordinations are Hoppe's effective ones, with their weighted bond lengths. An anion's charge is Bader's, with its hydrogens'. A face's anions are those down to 1.2 Å under its outer layer of cations.", "space_group_within_0.05_A": "C2/m", "its_cut_leaves_two_like_faces": true, "the_crystal": {"coordination": 6.0, "bond_A": 2.45, "bader_charge_e": 2.08, "anions": ["8 O on 4 cations at 2.38 Å, -1.36 e", "4 O on 6 cations at 2.71 Å, -1.43 e"]}, "layers_of_cations_from_the_top": {"coordination": [5.2, 5.7, 5.7, 5.2], "bond_A": [2.429, 2.426, 2.426, 2.429], "bader_charge_e": [2.09, 2.08, 2.08, 2.09]}, "spacings_between_them_A": [2.986, 3.158, 2.987], "their_changes_from_the_crystal's_percent": [0.1, 2.0, 0.2], "each_face's_anions_and_any_foreign_ones_inside": {"top": ["2 O on 3 cations at 2.32 Å, -1.35 e", "1 O on 4 cations at 2.38 Å, -1.35 e", "1 OH on 2 cations at 2.46 Å, -0.75 e", "1 OH on 3 cations at 2.62 Å, -0.78 e"], "bottom": ["2 O on 3 cations at 2.32 Å, -1.35 e", "1 O on 4 cations at 2.38 Å, -1.35 e", "1 OH on 2 cations at 2.46 Å, -0.75 e", "1 OH on 3 cations at 2.62 Å, -0.78 e"]}, "cell_A": [[7.855, 0.0, 0.0], [3.927, 6.803, 0.0], [0.0, 0.0, 27.9]], "fractional_positions": {"H": "0.0154 0.9892 0.7484; 0.3216 0.3363 0.7394; 0.6750 0.1597 0.2607; 0.9809 0.5065 0.2516", "O": "0.1164 0.9388 0.7243; 0.3227 0.3358 0.7049; 0.8257 0.3452 0.6880; 0.8257 0.8231 0.6879; 0.3462 0.8240 0.6482; 0.0218 0.4858 0.6166; 0.9609 0.0165 0.6118; 0.5214 0.4398 0.6092; 0.5213 0.0332 0.6092; 0.6618 0.6661 0.5400; 0.1646 0.6745 0.5343; 0.1647 0.1549 0.5343; 0.6714 0.1613 0.5264; 0.3250 0.3346 0.4736; 0.8317 0.8213 0.4657; 0.8317 0.3410 0.4657; 0.3348 0.8296 0.4602; 0.4749 0.0562 0.3908; 0.4750 0.4630 0.3908; 0.0356 0.4792 0.3882; 0.9754 0.0091 0.3835; 0.6504 0.6720 0.3518; 0.1708 0.1506 0.3120; 0.1709 0.6726 0.3119; 0.6740 0.1601 0.2952; 0.8799 0.5570 0.2757", "La": "0.1492 0.1586 0.6671; 0.1492 0.6864 0.6671; 0.6728 0.1606 0.6643; 0.6891 0.6523 0.6560; 0.3302 0.8320 0.5595; 0.3380 0.3280 0.5590; 0.8264 0.8437 0.5540; 0.8265 0.3240 0.5539; 0.1700 0.6523 0.4461; 0.1701 0.1717 0.4461; 0.6584 0.1678 0.4410; 0.6662 0.6639 0.4405; 0.3075 0.8432 0.3439; 0.3237 0.3352 0.3357; 0.8475 0.3374 0.3330; 0.8475 0.8093 0.3329"}}, "notes_on_the_results": {"doubts": ["No barrier towards the lower film was calculated, so this one may only rest on a shoulder on the way there."]}, "run_times": ["a crystal's r²SCAN+rVV10 relaxation in VASP, with steps from PET-MAD (5 atoms): 461 s on 8 vCPUs (AMD EPYC).", "a search of the faces with the learned potential PET-MAD, 5 runs (10 to 46 atoms): 46 to 504 s each on 16 vCPUs (AMD EPYC, Intel Xeon).", "a film's r²SCAN+rVV10 relaxation in VASP, with steps from PET-MAD (10 atoms): 362 s on 8 vCPUs (AMD EPYC).", "a film's r²SCAN+rVV10 relaxation in VASP, with steps from PET-MAD, 5 runs (46 atoms): 1,069 to 1,553 s each on 16 vCPUs (AMD EPYC, Intel Xeon).", "relaxations with the learned potential PET-MAD (46 atoms): 43 s on 8 vCPUs (AMD EPYC).", "a film's single points in VASP, in r²SCAN+rVV10, r²SCAN, PBEsol and the LDA, with Bader's charges by critic2 (46 atoms): 1,426 s on 16 vCPUs (AMD EPYC).", "a film's one-shot HSE06 single point in VASP, after one in r²SCAN+rVV10 (46 atoms): 2,421 s on 16 vCPUs (Intel Xeon).", "a film's HSE06 single point in VASP, after one in r²SCAN+rVV10 (46 atoms): 11,663 s on 32 vCPUs (AMD EPYC).", "a crystal's single points in VASP, in r²SCAN+rVV10, r²SCAN, PBEsol and the LDA, with Bader's charges by critic2, 3 runs (5 to 20 atoms): 153 to 705 s each on 8 vCPUs (AMD EPYC).", "a crystal's one-shot HSE06 single point in VASP, after one in r²SCAN+rVV10 (20 atoms): 252 s on 16 vCPUs (AMD EPYC).", "a crystal's HSE06 single point in VASP, after one in r²SCAN+rVV10 (20 atoms): 3,381 s on 32 vCPUs (AMD EPYC).", "a crystal's one-shot HSE06 single point in VASP, after one in r²SCAN+rVV10, 2 runs (5 atoms): 136 to 155 s each on 8 vCPUs (AMD EPYC).", "a crystal's HSE06 single point in VASP, after one in r²SCAN+rVV10, 2 runs (5 atoms): 1,448 to 2,116 s each on 16 vCPUs (AMD EPYC).", "a film's single points in VASP, in r²SCAN+rVV10, r²SCAN, PBEsol and the LDA, with Bader's charges by critic2 (10 atoms): 293 s on 8 vCPUs (AMD EPYC).", "a film's one-shot HSE06 single point in VASP, after one in r²SCAN+rVV10 (10 atoms): 175 s on 8 vCPUs (AMD EPYC).", "a film's HSE06 single point in VASP, after one in r²SCAN+rVV10 (10 atoms): 1,427 s on 16 vCPUs (AMD EPYC).", "a molecule's r²SCAN+rVV10 relaxation in VASP, and its single points in the other functionals (3 atoms): 457 s on 16 vCPUs (AMD EPYC)."]}